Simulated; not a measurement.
{"formula": "RhSbSe", "space_group": "P2_13", "property": "point defect", "of": {"defect": "interstitial H"}, "method": {"name": "DD-RSH-CAM supercell at one k-point, with the atoms held where r²SCAN left them after a search in PBEsol, and corrected for its size", "program": "VASP 6.6.1, with our DFT code for the band gap and the permittivities, and pydefect 0.10.1 for the correction", "known_error": "Hydrogen's levels were 0.13 eV from measured ones on average in eight semiconductors."}, "notes": ["This method can miss carriers that trap themselves on low-spin Co in its oxides, so it may miss one on Rh here, and a shallow level may in truth be deep.", "Only its likeliest places were calculated, so a lower one may have been missed. Only the nearest neighbours are listed, so longer bonds may be left out.", "A shallow level's depth isn't the hybrid's own, since the model takes its mass and permittivity from the study in r²SCAN."], "caution": "Some of these results are doubtful; see the notes after them.", "values": {"host_band_gap_eV": 1.01, "stable_charges": [1, 0], "transition_levels": [{"charges": "+1/0", "above_valence_band_eV": 0.96, "below_conduction_band_eV": 0.05, "kind": "shallow donor"}]}, "structure": {"cell": {"a": 6.224}, "sites": [["Rh", "4a", 0.2539, 0.2539, 0.2539], ["Sb", "4a", 0.6271, 0.6271, 0.6271], ["Se", "4a", 0.8713, 0.8713, 0.8713]], "relaxed_in": "r²SCAN", "starting_structure": "a calculated one from the Materials Project"}, "ground_state": {"method": "r²SCAN", "program": "our DFT code", "energy_above_hull_meV_per_atom": 0, "magnetic_order": "none"}, "notes_on_the_results": {"notes": ["Charges from +1 to −1 were calculated, in a supercell of 48 atoms whose images lie 10.8 Å apart. There, at one mean-value k-point, away from Γ, VASP relaxed 13 defect structures with PBEsol, and then, with r²SCAN, the best at each charge that the defect held. A relaxation stops, often at its first step in the second functional, once it is predicted to gain under 4 meV more in the first or 8 meV in the second, and that gain is counted. One that runs out of steps may have up to 50 meV left. The size correction (after Kumagai and Oba) uses a static permittivity of 25.", "VASP then ran DD-RSH-CAM on four of the defect's structures and on the perfect cell, with the atoms held. Those are the states that were stable in r²SCAN or might become so, and the hybrid hasn't tested any other charge. The valence-band top is the perfect cell's highest level, moved by r²SCAN's step from its k-point to the true top, and the gap of 1.0 eV is DD-RSH-CAM's by our DFT code. These values leave out spin–orbit coupling, which narrows the ground state's gap by 0.05 eV. DD-RSH-CAM's share of exact exchange falls from 100% at short range to 5% at long range, which is the inverse of the crystal's electronic permittivity, and is half way between at 0.4 Å. Where a band edge is made of d levels whose shell isn't full, DD-RSH-CAM's gap can be far too wide: by 1 to 3 eV in the monoxides from MnO to NiO (Liu et al., 2020, J. Phys.: Condens. Matter 32, 015502). In our tests it is 0.7 eV too wide in TiO₂, whose shell is empty, and in LiCoO₂, whose cobalt has no moment, it is 6.5 eV where HSE06 gives 4.2.", "As the Fermi level rises through the gap, the defect's charge goes from +1 to 0. (+1/0) is shallow: no deeper state of its electron was found, and a hydrogen-like model with a calculated band mass of 2.3 free-electron masses binds it by roughly 0.051 eV. No negative state was found to be stable in the gap (though the crossing (+1/−1) lies only 0.05 eV inside the conduction band).", "Counting from the valence-band top, the study from r²SCAN's energies, in HSE06's gap of 1.2 eV, has (+1/0) shallow, about 0.051 eV from the conduction-band bottom by a hydrogen-like model.", "At a charge of +1, it has 1 Rh at 1.57 Å.", "These further numbers aren't settled. Another state at a charge of 0 isn't counted, since some of the charge is in a band. If it is counted, then by DD-RSH-CAM's own states, at +1, 0 and −1, (+1/0) lies 0.10 eV below the conduction-band bottom. The energy of so spread an electron depends on the cell. At its one k-point, the perfect crystal's lowest empty level lies 0.15 eV above the conduction-band bottom, and the electron gains up to 0.10 eV by exchange with itself.", "The remaining notes are on the crystal's structure and ground state.", "Without spin–orbit coupling, a narrow gap in r²SCAN of a compound of Sb, Te, Hg or Tl can be too wide as well as too narrow."]}, "run_times": {"this_property": ["Our DFT code, r²SCAN DFPT permittivity and Born charges with their ground state (12 atoms, 5×5×5 k-mesh, further k-points of its own for the field's response): 32 s on 16 vCPUs (AMD EPYC).", "Our DFT code, RPA@r²SCAN dielectric matrix at one q-point with its ground state (12 atoms, 4 k-points, 1,006 empty bands, 150 eV screening cutoff): 22 s on 16 vCPUs (AMD EPYC).", "Our DFT code, DD-RSH-CAM single point, 2 runs (12 atoms, 54 k-points): 61 to 65 s each on 16 vCPUs (AMD EPYC).", "Our DFT code, DD-RSH-CAM's screened stand-in single point with band energies (12 atoms, 54 k-points, bands at 5 k-points): 2.5 min on 16 vCPUs (AMD EPYC).", "Our DFT code, HSE06 single point with band energies (12 atoms, 54 k-points, bands at 5 k-points): 1.7 min on 16 vCPUs (AMD EPYC).", "Our DFT code, HSE06 single point (12 atoms, 54 k-points): 33 s on 16 vCPUs (AMD EPYC).", "Our DFT code, r²SCAN single point with band energies (12 atoms, 5×5×5 k-mesh, bands at 4 k-points): 10 s on 4 vCPUs (AMD EPYC).", "Our DFT code, r²SCAN DFPT Γ-point phonons, permittivity and Born charges with their ground state (12 atoms, 5×5×5 k-mesh, further k-points of its own for the field's response): 73 s on 16 vCPUs (AMD EPYC).", "pydefect, finite-size charge corrections, 15 runs: 2 s each on 4 vCPUs, summing to 30 s.", "Its runs, timed or not, include those on the perfect crystal, and the semilocal search for the defect's structures."]}}